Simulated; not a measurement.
{"step": "O3* → O2* + O*", "covered_by": "dmpd*, 2 in the cell, or 1.2 a nm²", "abbreviations": {"dmpd": "2,4-dimethylpentadienyl, C7H11"}, "face": "Ru(10-15)", "about": "Part of a network of reactions for the thermal atomic layer deposition of Ru on itself. The slab was cut from the crystal at rev-vdW-DF2's lattice (a = 2.711, c = 4.276 Å), and is 7.2 Å thick, with its lowest 50% of atoms held. It has narrow (0001) terraces, between steps of both close-packed sorts. In rev-vdW-DF2's tests of this slab with Cl, CO and an adatom, a finer k-mesh than the energies' moved an energy of adsorption by up to 0.01 eV (0.6%), a wider cell (where the site was the same) by 0.01 eV (0.6%), and more held layers by 0.13 eV (7.0%), where the percentages are of those energies' mean size.", "method": "Plane-wave PAW DFT in our DFT code. rev-vdW-DF2 made the structures and vibrations, from starts that learned potentials proposed, and r²SCAN+rVV10, optB88-vdW and RPBE are single points on those structures. optB88-vdW is close kin to rev-vdW-DF2, so their agreement shows little. RPBE has no dispersion, so it binds large fragments too weakly, to the slab and to each other. A star marks what is adsorbed. Energies are electronic, with no zero-point energy unless they say so. PET-MAD ran with D3 dispersion. The slab is Ru100, with its lowest 50 atoms held, in a cell of 1.69 nm² by 25 Å, with a dipole correction. Its k-mesh is 2×2 shifted for structures and 2×2 shifted for energies, which are extrapolated from a Gaussian smearing of 0.2 eV. Each energy had a search for lower electronic states. rev-vdW-DF2's also tested for a magnet, and the other methods have spin only where it found one. In a bond or a structure the slab's atoms are marked (s) and the layer's (l), and z is from the slab's highest atom under the layer alone. Atoms count as bonded within 1.22 times the sum of their covalent radii plus 0.1 Å, and hollows of different stacking aren't told apart. Wavenumbers are with the slab held still, so by the reduced mass the stretch of a bond to one of its atoms is too low, by up to about half where that atom is much the lighter. The layer is held still too, so the stretch of a heavy atom's bond to one of its light atoms can be several times too low. The layer's copies are spectators, and whatever the equation names is added to them. Every structure has that same count, which stay whole on the slab but are arranged anew, and its energy is taken against the layer alone, as its own search arranged it, which needn't be the lowest way. What is added can squeeze the spectators into the rest of a small cell, which can cost more than on a wide face at this coverage. Only a metal atom that is added, bare or in a complex, may bond to spectators, and not if one of its ligands is their like. Any other bond to one counts as another species, and so as another step. Whether such a layer would form, or last at a process's temperature, isn't tested here. Each reactant and product is at its lowest found, in a cell of its own with the whole layer. But O3* was sought by landing the free molecule, so a lower form may lie behind a barrier. A path may pass through such a form, and the values still count from the given one.", "the_layer_alone_in_rev-vdW-DF2": {"copies_by_their_bonds": {"C to 1 Ru (×3); C to 2 Ru (×2)": 1, "C to 1 Ru (×2); C to 2 Ru (×3)": 1}}, "search": "The learned potential PET-MAD began 18 scans and 40 guesses with the bonds half made, tried tops in 112 further arrangements of the spectators, and refined the lowest. DFT tried 4 of its lowest paths, and a lower one may exist. Moves between sites, of the spectators too, are taken to be faster than the step.", "known_errors": ["Against 15 barriers of small molecules on Ru, Rh, Ir and NiAl, derived from measurements (three are those of functionals that match molecular beams, one of them RPBE), the mean absolute error was 0.41 eV (46% of the mean size) in rev-vdW-DF2, 0.50 (55%) in r²SCAN+rVV10, 0.35 (39%) in optB88-vdW and 0.16 (18%) in RPBE. On average rev-vdW-DF2 put the 7 from the gas 0.56 eV (77%) too low, the 5 splittings on the surface 0.29 eV (31%) too low and the 3 recombinations 0.28 eV (22%) too high. In rev-vdW-DF2, 29 differences between them of over 0.2 eV (0.87 on average) were 58% off, and 86% had the right sign. So rev-vdW-DF2 missed our pass mark (0.2 eV and 25%, with differences under 50% off and 85% right in sign). RPBE met it. Trends between faces are barely tested. No measured case had a halogen, a precursor or a large ligand, or was on Mo or a silicide.", "That check is of clean faces. Among spectators only two values were checked, water's binding among O on Ru and CO's barrier to burning among O on Rh (with 0.44 of a layer, against the measured 0.5), and the mean absolute error was 0.18 eV (20% of the mean size) in rev-vdW-DF2, 0.33 (37%) in r²SCAN+rVV10, 0.18 (21%) in optB88-vdW and 0.27 (30%) in RPBE. These are too few for a pass.", "A lower arrangement may exist. A fragment that is no step's reactant has seldom had such a start.", "Of 161 random states and tops on covered faces, a search twice as long from another seed found one lower by over 0.1 eV for 29 (18%), by 1.12 eV at most, and only a higher one for 25. It found one for 1 of the 2 that had none.", "In 14 random cases with no spin in the narrower cells, VASP's r²SCAN+rVV10 gave the saddles' heights over their two ends within 0.008 eV of this program's on average (1.0% of their mean size), and 0.04 eV at worst."], "outcome": "In DFT a rough band between a minimum of the reactants and one of the products showed no saddle above both, so the top is the highest minimum on it.", "top_above_the_reactants_eV": {"covered": {"rev-vdW-DF2": 0.0, "r²SCAN+rVV10": 0.0, "optB88-vdW": 0.0, "RPBE": 0.0, "range": "0.00 eV, of values near zero (0.00 eV without RPBE)"}}, "top_above_the_free_molecule_eV": {"covered": {"rev-vdW-DF2": -4.08, "r²SCAN+rVV10": -4.39, "optB88-vdW": -4.26, "RPBE": -3.35, "range": "1.04 eV, 26% of their mean size (0.31 eV without RPBE)", "signs": "agree"}}, "top_above_the_products_eV": {"covered": {"rev-vdW-DF2": 3.34, "r²SCAN+rVV10": 3.54, "optB88-vdW": 3.37, "RPBE": 3.32, "range": "0.22 eV, 6% of their mean size (0.20 eV without RPBE)"}}, "reaction_energy_eV": {"covered": {"rev-vdW-DF2": -3.34, "r²SCAN+rVV10": -3.53, "optB88-vdW": -3.37, "RPBE": -3.32, "range": "0.21 eV, 6% of their mean size (0.19 eV without RPBE)", "signs": "agree"}}, "entrance": "PET-MAD pressed the molecule through the layer onto the slab and lifted it off in several ways, and DFT relaxed only the highest point of the lowest one or two, with the height of its centre held and springs that keep its bonds from stretching far, which can raise it. A point whose layer then moved by over 0.8 Å is passed over, so the easiest way in may be lower. It lay 5.4 Å from the slab, and at -0.68 eV against the free molecule in rev-vdW-DF2. So no clear barrier over the gas was seen, but the potential may hide one further in. The layer moved by up to 0.3 Å in that relaxation, so a point further in may lie higher.", "rates": {"about": "By transition-state theory, at kT/h over the highest in free energy of the top and the two sides, with no tunnelling, diffusion or count of equivalent paths. Where two fragments meet, a constant is per site, and is to be multiplied by both coverages. The adsorbate's atoms vibrate harmonically on a rigid slab, with imaginary modes and those under 50 cm⁻¹ raised to that, which understates the entropy of what is loosely bound. They leave out the layer's own vibrations and the entropy of its arrangements.", "°C": [200, 300, 400], "forward": {"rev-vdW-DF2_zero_point_change_to_the_top_eV": 0.0, "rev-vdW-DF2_prefactor_over_the_top_at_300_°C_per_s": "1.2e+13", "log10_rate_constant_per_s": {"rev-vdW-DF2": [13.0, 13.1, 13.1], "r²SCAN+rVV10": [13.0, 13.1, 13.1], "optB88-vdW": [13.0, 13.1, 13.1], "RPBE": [13.0, 13.1, 13.1], "range": [0.0, 0.0, 0.0], "range_without_RPBE": [0.0, 0.0, 0.0]}}, "backward": {"rev-vdW-DF2_zero_point_change_to_the_top_eV": -0.02, "rev-vdW-DF2_prefactor_over_the_top_at_300_°C_per_s": "7.1e+13", "log10_rate_constant_per_s": {"rev-vdW-DF2": [-21.6, -15.3, -10.9], "r²SCAN+rVV10": [-23.7, -17.1, -12.4], "optB88-vdW": [-22.0, -15.6, -11.2], "RPBE": [-21.4, -15.1, -10.7], "range": [2.3, 2.0, 1.7], "range_without_RPBE": [2.1, 1.8, 1.5]}}, "from_the_gas": {"about": "Of an ideal gas that is trapped at every collision, and then either leaves or takes this step, on 15 sites a nm². It assumes a free way to where the path begins, which may be a ready hole in the layer, so the real chance may be orders of magnitude lower.", "collisions_per_site_and_s_at_10_Pa": [12000.0, 11000.0, 9800.0], "log10_chance_per_collision_if_the_way_in_is_free": {"rev-vdW-DF2": [0.0, 0.0, 0.0], "r²SCAN+rVV10": [0.0, 0.0, 0.0], "optB88-vdW": [0.0, 0.0, 0.0], "RPBE": [0.0, 0.0, 0.0], "range": [0.0, 0.0, 0.0], "range_without_RPBE": [0.0, 0.0, 0.0]}}}, "in_rev-vdW-DF2": {"apart": {"O3*": "O to 1 Ru (×2)", "O*": "O to 2 Ru", "O2*": "O to 1 Ru (×2)"}, "along_the_path": {"before": {"eV_against_the_top_on_the_structures_mesh": 0.0, "parting_O2–O3_Å": 1.44, "bonded": "O to 1 Ru (×2)"}, "top": {"eV_against_the_top_on_the_structures_mesh": 0.0, "parting_O2–O3_Å": 1.44, "bonded": "O to 1 Ru (×2)"}, "after": {"eV_against_the_top_on_the_structures_mesh": -0.84, "parting_O2–O3_Å": 3.42, "bonded": "O to 1 Ru (×2)"}}, "at_the_top": {"bonds_to_the_slab_Å": {"O1–Ru(s)": [1.92], "O3–Ru(s)": [1.92]}, "own_bonds_Å": {"O1–O2": 1.43, "O2–O3": 1.44}, "bader_charge_e": -0.93, "bader_charges_e": {"O1": -0.46, "O2": -0.01, "O3": -0.46}, "work_function_eV": {"the_layer_alone": 4.01, "with_it": 4.28}, "wavenumbers_cm-1": "38 104 154 162 245 391 453 534 763", "to_the_nearest_spectators_Å": ["O1–H(l) 2.28", "O2–H(l) 3.20"], "structure_Å": "O1 0.00 0.00 1.69; O2 0.30 -1.20 2.41; O3 1.13 -2.12 1.68; Ru(s) 0.39 0.38 -0.15; Ru(s) 1.68 -1.99 -0.15; H(l) -1.18 1.85 2.32; H(l) -2.81 -1.78 1.96"}}, "notes": ["On the clean face's lowest proposed path DFT found no saddle, as it only falls towards the products, so there is no top to compare.", "Some of the clean face's values are from a cell of another width."], "doubts": ["Some of these results are doubtful; see the notes after them."], "notes_on_the_results": {"doubts": ["In rev-vdW-DF2 2 of 4 starts of O3* didn't stay as they were. The lowest of those became 3 O*, 5.28 eV below the given state, which may be short-lived.", "On PET-MAD 24 of 56 starts of O3* broke up, so it may split where it reaches the slab, as most of those starts put it in a ready hole in the layer. Its state is only the lowest that stayed whole.", "In rev-vdW-DF2 1 of 4 starts of O2* didn't stay as they were. The lowest of those became 2 O*, 2.28 eV below the given state, which may be short-lived.", "On PET-MAD 12 of 56 starts of O2* broke up, so it may split where it reaches the slab, as most of those starts put it in a ready hole in the layer. Its state is only the lowest that stayed whole."]}, "run_times": ["a search for a fragment's layers with the learned potential PET-MAD (190 atoms): 2,740 s on 16 vCPUs (AMD EPYC).", "anneals by molecular dynamics, and relaxations with a learned potential, and not DFT (136 atoms): 121 s on one shared H100.", "relaxations with a learned potential, and not DFT (136 atoms): 2 s on one shared H100.", "rev-vdW-DF2 relaxation of a slab in our DFT code, 4 runs (136 atoms): 371 to 714 s each on 16 vCPUs (AMD EPYC).", "rev-vdW-DF2 single point on a slab in our DFT code, with a search for lower electronic states, 3 runs (136 to 139 atoms): 202 to 995 s each on 16 vCPUs (AMD EPYC, Intel Xeon).", "a search for a fragment's poses with the learned potential PET-MAD (103 atoms): 1,063 s on 16 vCPUs (AMD EPYC).", "a search for a step's saddles with the learned potential PET-MAD, 2 runs (103 to 139 atoms): 2,636 to 3,225 s each on 16 vCPUs (AMD EPYC, Intel Xeon).", "a search for a fragment's poses among spectators with the learned potential PET-MAD (139 atoms): 943 s on 16 vCPUs (Intel Xeon).", "rev-vdW-DF2 search for a saddle and its ends in our DFT code, with the learned potential PET-MAD choosing the steps (139 atoms): 5,713 s on 16 vCPUs (Intel Xeon).", "r²SCAN+rVV10 single point on a slab in our DFT code, with a search for lower electronic states, 2 runs (136 to 139 atoms): 408 to 635 s each on 16 vCPUs (AMD EPYC, Intel Xeon).", "optB88-vdW single point on a slab in our DFT code, with a search for lower electronic states, 2 runs (136 to 139 atoms): 75 to 160 s each on 16 vCPUs (AMD EPYC, Intel Xeon).", "RPBE single point on a slab in our DFT code, with a search for lower electronic states, 2 runs (136 to 139 atoms): 74 to 82 s each on 16 vCPUs (AMD EPYC, Intel Xeon).", "rev-vdW-DF2 force constants of an adsorbate by finite differences in our DFT code (139 atoms): 1,541 s on 16 vCPUs (Intel Xeon)."]}